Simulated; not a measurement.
{"formula": "Ag5AsSe4Cl2", "space_group": "Amm2", "property": "refractive index and optical absorption", "method": {"name": "r²SCAN+rVV10 by independent particles, moved to HSE06's gap, without excitons, local fields, phonons or spin–orbit coupling", "program": "dft", "known_error": "In our tests on 54 crystals with direct gaps over 1.2 eV, it missed the refractive index measured below the gap by 3% on average, while Abbe numbers were about a quarter too high, and absorption near the edge was often only half the measured."}, "notes": ["Local fields, which are strong in a molecule or a molecular ion, would lower the index most along its bonds, and can halve the birefringence.", "The onsets share the error of HSE06's gap. In our tests on 80 compounds of Cu or Ag, HSE06 missed the measured gap by 0.35 eV on average, and was usually too narrow.", "The remaining notes are on the crystal's structure and ground state.", "r²SCAN+rVV10 puts Cu's and Ag's filled d levels too high, so such a compound's gap is typically 0.6 to 1.1 eV too narrow, and can close."], "values": {"refractive_index_at_long_wavelengths": 2.73, "electronic_permittivity": 7.47, "refractive_index_at_589_nm": 3.54, "refractive_index_at_589_nm_by_polarisation": {"along a": 3.82, "along b": 3.29, "along c": 3.49}, "birefringence_at_long_wavelengths": 0.059, "birefringence_at_589_nm": 0.534, "abbe_number": null, "onset_of_direct_absorption_at_1_per_μm_eV": 1.72, "onset_above_band_gap_eV": 0.31, "onset_of_direct_absorption_at_10_per_μm_eV": 2.07, "direct_absorption_at_589_nm_per_μm": 12, "efficiency_of_an_ideal_solar_cell_0.5_μm_thick_by_direct_absorption_percent": 22.9}, "structure": {"cell": {"a": 7.764, "b": 11.82, "c": 6.137}, "sites": [["Ag", "2a", 0, 0, 0], ["Ag", "8f", 0.2657, 0.2031, 0.5324], ["As", "2b", 0.5, 0, 0.9253], ["Se", "4c", 0.2487, 0, 0.7127], ["Se", "4e", 0.5, 0.1567, 0.1656], ["Cl", "4d", 0, 0.171, 0.2712]], "relaxed_in": "r²SCAN+rVV10", "starting_structure": "a calculated one, made by putting other elements into a structure from the Materials Project or the Crystallography Open Database and relaxing it with the learned potential PET-OMat"}, "ground_state": {"method": "r²SCAN+rVV10", "program": "dft", "energy_above_hull_meV_per_atom": 11, "magnetic_order": "none"}, "notes_on_the_results": {"notes": ["Every transition is moved up by 0.66 eV, which makes the least direct gap 1.47 eV, as in HSE06. The band gap in HSE06 is 1.42 eV, and without phonons nothing is absorbed between the two.", "The transition across r²SCAN+rVV10's least direct gap, at Γ, is forbidden or nearly so: its Kane energy 2|p|²/m is under 0.01 eV. The first transition at that point whose mean Kane energy is 1 eV or more lies 0.22 eV higher.", "Some polarisation reaches 1 per μm at 1.68 eV, and at 1.89 eV all of them do, a spread of 0.21 eV. By axis, it is first reached at 1.83 eV along a, 1.68 eV along b and 1.89 eV along c.", "Up to 8 eV, the mean ε₂, smoothed by 0.1 eV, has peaks of 6.0 at 2.3 eV, 9.2 at 4.2 eV, 6.1 at 5.0 eV and 6.3 at 7.5 eV.", "Light of 589 nm lies above the direct gap, so the index there is the real part of a complex one, which we haven't tested and which can change fast with the wavelength. The mean index doesn't rise from 656 nm to 486, where it is 3.34 and 2.77, so it has no Abbe number.", "Sunlight (AM1.5G) offers 32.2 mA/cm² above the band gap of 1.42 eV, of which a film 500 nm thick on a mirror, with no reflection at its front, absorbs 22.4 by direct transitions. With only the radiative loss of a perfect absorber with that gap, a film's efficiency would be 22.9%."]}, "run_times": {"this_property": ["HSE06 single point with band energies (12 atoms, 90 k-points, bands at 5 k-points): 2.0 min on 16 vCPUs (Intel Xeon).", "r²SCAN+rVV10 single point with independent-particle optics (12 atoms, 144 k-points, 72-point k-mesh for the optics, 147 bands, k·p interpolation between the k-points): 68 s on 4 vCPUs (AMD EPYC).", "r²SCAN+rVV10 single point with independent-particle optics (12 atoms, 144 k-points, 1 k-point for the optics, 18 empty bands): 49 s on 4 vCPUs (AMD EPYC).", "Together these used 41 vCPU-minutes."]}}